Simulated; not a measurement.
{"material": "Al₃Sc(111) on TiSi₂(001) (C49 structure)", "family": "metal films on silicides and a germanide", "design": {"metal": "Al3Sc(111)", "substrate": "C49-TiSi2(001)"}, "interface": "Al₃Sc(111) on TiSi₂(001) (C49 structure)", "metal_structure": "L1₂", "model": "A clean film on a clean face, at 0 K. It is strained to a common cell with at least six of its atoms to a layer, and never to a smaller one or a multiple of that, even where the two lattices match, so it usually meets the face at many different sites. The work of adhesion is the work to part them, or twice the metal's surface energy if that is less. The contact angle follows from it by the Young–Dupré equation.", "method": "r²SCAN+rVV10 with PAW at 450 eV, in the DFT code. The learned potential PET-MAD searched for the face's reconstruction and the film's placing, and DFT relaxed the lowest that it found, with the ceramic's lower half held and the film's outer layers rigid. There is no dipole correction. Each material's crystal and surface energy, and an insulator's band edges, were calculated once beforehand, and aren't among this design's timed runs.", "check_against_measurements": {"summary": "No measurement of wetting was found for these crystals, so the values are unchecked. On insulating oxides and halides, the same method's changes were 0.73 J/m² off, against 0.84 for predicting none.", "properties": {}}, "warnings": ["To fit the cell, the film is strained by over 7% in one direction, far more than a thick film would hold. The work to part is that strained film's, while the metal's surface energy, which sets the contact angle and caps the work of adhesion, is the unstrained one.", "The film is perfectly ordered, and none of its elements is let gather at a face. Its contact angle is only formal."], "work_of_adhesion_J_per_m2": 2.31, "work_to_part_J_per_m2": 2.31, "work_to_part_before_sides_relax_J_per_m2": 2.51, "work_to_part_by_PET_MAD_J_per_m2": 2.16, "given_back_as_sides_relax_J_per_m2": {"film": 0.14, "ceramic": 0.07}, "contact_angle_degrees": 58, "metal_surface_energy_J_per_m2": 1.5, "ceramic_surface_energy_mean_of_both_faces_J_per_m2": 1.88, "first_layer_above_highest_ceramic_atom_angstrom": 2.18, "first_layer_to_nearest_ceramic_atom": {"Al–Ti": {"least_angstrom": 2.64, "mean_angstrom": 3.21, "film_atoms": 15, "film_atoms_near_the_least": 7, "near_means_within_angstrom": 0.35}, "Al–Si": {"least_angstrom": 2.43, "mean_angstrom": 2.7, "film_atoms": 15, "film_atoms_near_the_least": 13, "near_means_within_angstrom": 0.35}, "Sc–Ti": {"least_angstrom": 2.95, "mean_angstrom": 3.22, "film_atoms": 5, "film_atoms_near_the_least": 3, "near_means_within_angstrom": 0.35}, "Sc–Si": {"least_angstrom": 2.68, "mean_angstrom": 2.76, "film_atoms": 5, "film_atoms_near_the_least": 5, "near_means_within_angstrom": 0.35}}, "in_the_top_angstrom_of_a_cell_of_the_bare_face": "2 Si and 1 Ti", "area_angstrom2": 142.3, "film_principal_strains": [0.0842, -0.0894], "angle_as_laid_between_film_shortest_in_plane_bond_and_face_shortest_repeat_degrees": 25.6, "k_mesh": [3, 2, 1], "crystals": ["TiSi₂ is indexed in Cmcm, with a = 3.521 Å, b = 13.469 Å, c = 3.562 Å, as DFT relaxed it. It started from the Materials Project's entry mp-1077503, which PET-MAD relaxed first.", "Al₃Sc is indexed in Pm-3m, with a = 4.079 Å, as DFT relaxed it. It started from the Materials Project's entry mp-2121, which PET-MAD relaxed first."], "structure_relaxed_by_PET_MAD": {"cell_angstrom": [[-2.672, -10.221, 0.0], [12.14, -6.814, 0.0], [0.0, 0.0, 29.455]], "elements": ["Ti", "Ti", "Ti", "Ti", "Ti", "Ti", "Si", "Si", "Si", "Si", "Si", "Si", "Si", "Si", "Si", "Si", "Si", "Si", "Ti", "Ti", "Ti", "Ti", "Ti", "Ti", "Si", "Si", "Si", "Si", "Si", "Si", "Si", "Si", "Si", "Si", "Si", "Si", "Ti", "Ti", "Ti", "Ti", "Ti", "Ti", "Si", "Si", "Si", "Si", "Si", "Si", "Si", "Si", "Si", "Si", "Si", "Si", "Ti", "Ti", "Ti", "Ti", "Ti", "Ti", "Si", "Si", "Si", "Si", "Si", "Si", "Si", "Si", "Si", "Si", "Si", "Si", "Ti", "Ti", "Ti", "Ti", "Ti", "Ti", "Si", "Si", "Si", "Si", "Si", "Si", "Si", "Si", "Si", "Si", "Si", "Si", "Ti", "Ti", "Ti", "Ti", "Ti", "Ti", "Si", "Si", "Si", "Si", "Si", "Si", "Si", "Si", "Si", "Si", "Si", "Si", "Al", "Al", "Al", "Al", "Al", "Al", "Al", "Al", "Al", "Al", "Al", "Al", "Al", "Al", "Al", "Sc", "Sc", "Sc", "Sc", "Sc", "Al", "Al", "Al", "Al", "Al", "Al", "Al", "Al", "Al", "Al", "Al", "Al", "Al", "Al", "Al", "Sc", "Sc", "Sc", "Sc", "Sc", "Al", "Al", "Al", "Al", "Al", "Al", "Al", "Al", "Al", "Al", "Al", "Al", "Al", "Al", "Al", "Sc", "Sc", "Sc", "Sc", "Sc", "Al", "Al", "Al", "Al", "Al", "Al", "Al", "Al", "Al", "Al", "Al", "Al", "Al", "Al", "Al", "Sc", "Sc", "Sc", "Sc", "Sc"], "positions_angstrom": [[2.969, -9.877, 5.693], [3.86, -6.47, 5.693], [9.04, -13.284, 5.693], [4.751, -3.063, 5.693], [9.93, -9.877, 5.693], [10.821, -6.47, 5.693], [-1.626, -8.675, 5.5], [-0.735, -5.268, 5.5], [4.444, -12.082, 5.5], [0.155, -1.861, 5.5], [5.335, -8.675, 5.5], [6.226, -5.268, 5.5], [1.476, -7.667, 5.622], [2.367, -4.26, 5.622], [7.546, -11.074, 5.622], [0.585, -11.074, 5.622], [8.437, -7.667, 5.622], [6.656, -14.481, 5.622], [-0.475, -7.156, 7.372], [0.416, -3.749, 7.372], [5.595, -10.563, 7.372], [-1.366, -10.563, 7.372], [6.486, -7.156, 7.372], [4.704, -13.97, 7.372], [3.986, -8.322, 7.392], [4.877, -4.915, 7.392], [10.056, -11.729, 7.392], [3.095, -11.729, 7.392], [10.947, -8.322, 7.392], [9.166, -15.136, 7.392], [1.022, -9.368, 7.321], [1.913, -5.961, 7.321], [7.092, -12.774, 7.321], [2.804, -2.554, 7.321], [7.983, -9.368, 7.321], [8.874, -5.961, 7.321], [2.947, -9.87, 9.174], [3.837, -6.463, 9.174], [9.017, -13.277, 9.174], [4.728, -3.056, 9.174], [9.908, -9.87, 9.174], [10.798, -6.463, 9.174], [-1.464, -8.717, 9.174], [-0.573, -5.31, 9.174], [4.607, -12.124, 9.174], [0.318, -1.903, 9.174], [5.497, -8.717, 9.174], [6.388, -5.31, 9.174], [1.472, -7.664, 9.174], [2.362, -4.257, 9.174], [7.542, -11.071, 9.174], [0.581, -11.071, 9.174], [8.432, -7.664, 9.174], [6.651, -14.478, 9.174], [-0.436, -7.167, 10.936], [0.453, -3.763, 10.925], [5.628, -10.566, 10.918], [-1.318, -10.572, 10.934], [6.514, -7.171, 10.928], [4.745, -13.965, 10.922], [3.943, -8.317, 10.956], [4.84, -4.907, 10.94], [10.014, -11.718, 10.93], [3.058, -11.71, 10.95], [10.909, -8.309, 10.922], [9.131, -15.131, 10.931], [1.052, -9.383, 10.962], [1.933, -5.966, 10.949], [7.115, -12.776, 10.934], [2.825, -2.558, 10.951], [7.996, -9.358, 10.922], [8.878, -5.957, 10.933], [2.962, -9.878, 12.772], [3.848, -6.449, 12.722], [9.028, -13.291, 12.688], [4.737, -3.077, 12.699], [9.907, -9.848, 12.658], [10.778, -6.476, 12.668], [-1.504, -8.715, 12.708], [-0.632, -5.285, 12.72], [4.598, -12.098, 12.707], [0.3, -1.892, 12.681], [5.468, -8.72, 12.724], [6.394, -5.288, 12.685], [1.446, -7.65, 12.792], [2.362, -4.257, 12.77], [7.531, -11.043, 12.706], [0.602, -11.079, 12.802], [8.432, -7.665, 12.765], [6.67, -14.481, 12.747], [-0.587, -7.118, 14.42], [0.388, -3.72, 14.389], [5.615, -10.572, 14.436], [-1.331, -10.558, 14.388], [6.472, -7.14, 14.368], [4.789, -13.918, 14.366], [4.044, -8.252, 14.652], [5.072, -4.872, 14.635], [10.028, -11.619, 14.596], [3.113, -11.889, 14.598], [11.065, -8.272, 14.555], [9.144, -15.326, 14.6], [1.043, -9.332, 14.517], [1.911, -5.973, 14.495], [7.204, -12.715, 14.434], [2.762, -2.615, 14.57], [7.974, -9.392, 14.466], [8.832, -5.938, 14.491], [6.515, -13.282, 16.748], [2.655, -18.084, 16.8], [1.269, -12.636, 16.791], [9.339, -24.23, 17.019], [7.906, -18.668, 16.966], [3.942, -12.784, 16.846], [-0.069, -17.55, 16.774], [10.58, -18.988, 16.642], [9.313, -13.461, 16.406], [5.312, -18.23, 16.686], [3.044, -20.823, 17.127], [1.757, -15.474, 17.028], [0.345, -10.046, 16.813], [8.536, -21.511, 16.796], [7.232, -16.032, 16.827], [4.503, -15.553, 16.806], [3.078, -10.056, 16.584], [-0.879, -14.909, 16.888], [9.916, -16.171, 17.019], [5.742, -21.04, 16.838], [5.721, -16.72, 19.169], [4.292, -11.258, 19.249], [0.305, -16.018, 19.269], [11.102, -17.376, 19.279], [7.062, -22.157, 19.169], [3.039, -16.406, 19.219], [1.636, -11.002, 19.125], [9.747, -22.548, 19.212], [8.4, -17.058, 19.251], [7.022, -11.625, 19.232], [5.062, -13.979, 19.239], [1.071, -18.727, 19.118], [-0.297, -13.219, 19.139], [10.484, -14.602, 19.275], [6.433, -19.43, 19.223], [3.756, -19.095, 19.288], [2.36, -13.701, 19.245], [1.031, -8.26, 19.232], [9.134, -19.782, 19.235], [7.776, -14.308, 19.154], [3.516, -14.724, 21.6], [2.157, -9.272, 21.6], [10.266, -20.856, 21.6], [8.907, -15.405, 21.6], [4.876, -20.175, 21.6], [6.212, -15.064, 21.6], [2.18, -19.834, 21.6], [0.821, -14.383, 21.6], [11.602, -15.746, 21.6], [7.571, -20.515, 21.6], [4.196, -17.449, 21.6], [2.837, -11.998, 21.6], [-1.195, -16.768, 21.6], [9.586, -18.13, 21.6], [8.227, -12.679, 21.6], [5.532, -12.339, 21.6], [1.501, -17.108, 21.6], [0.141, -11.657, 21.6], [8.25, -23.241, 21.6], [6.891, -17.79, 21.6], [6.657, -13.361, 23.955], [2.626, -18.13, 23.955], [1.266, -12.679, 23.955], [9.375, -24.263, 23.955], [8.016, -18.812, 23.955], [3.962, -13.02, 23.955], [-0.07, -17.79, 23.955], [10.711, -19.153, 23.955], [9.352, -13.702, 23.955], [5.321, -18.471, 23.955], [3.305, -20.856, 23.955], [1.946, -15.405, 23.955], [0.587, -9.954, 23.955], [8.696, -21.537, 23.955], [7.336, -16.086, 23.955], [4.641, -15.746, 23.955], [3.282, -10.295, 23.955], [-0.749, -15.064, 23.955], [10.032, -16.427, 23.955], [6.0, -21.197, 23.955]]}, "structure_relaxed_by_DFT": {"cell_angstrom": [[-2.672, -10.221, 0.0], [12.14, -6.814, 0.0], [0.0, 0.0, 29.455]], "elements": ["Ti", "Ti", "Ti", "Ti", "Ti", "Ti", "Si", "Si", "Si", "Si", "Si", "Si", "Si", "Si", "Si", "Si", "Si", "Si", "Ti", "Ti", "Ti", "Ti", "Ti", "Ti", "Si", "Si", "Si", "Si", "Si", "Si", "Si", "Si", "Si", "Si", "Si", "Si", "Ti", "Ti", "Ti", "Ti", "Ti", "Ti", "Si", "Si", "Si", "Si", "Si", "Si", "Si", "Si", "Si", "Si", "Si", "Si", "Ti", "Ti", "Ti", "Ti", "Ti", "Ti", "Si", "Si", "Si", "Si", "Si", "Si", "Si", "Si", "Si", "Si", "Si", "Si", "Ti", "Ti", "Ti", "Ti", "Ti", "Ti", "Si", "Si", "Si", "Si", "Si", "Si", "Si", "Si", "Si", "Si", "Si", "Si", "Ti", "Ti", "Ti", "Ti", "Ti", "Ti", "Si", "Si", "Si", "Si", "Si", "Si", "Si", "Si", "Si", "Si", "Si", "Si", "Al", "Al", "Al", "Al", "Al", "Al", "Al", "Al", "Al", "Al", "Al", "Al", "Al", "Al", "Al", "Sc", "Sc", "Sc", "Sc", "Sc", "Al", "Al", "Al", "Al", "Al", "Al", "Al", "Al", "Al", "Al", "Al", "Al", "Al", "Al", "Al", "Sc", "Sc", "Sc", "Sc", "Sc", "Al", "Al", "Al", "Al", "Al", "Al", "Al", "Al", "Al", "Al", "Al", "Al", "Al", "Al", "Al", "Sc", "Sc", "Sc", "Sc", "Sc", "Al", "Al", "Al", "Al", "Al", "Al", "Al", "Al", "Al", "Al", "Al", "Al", "Al", "Al", "Al", "Sc", "Sc", "Sc", "Sc", "Sc"], "positions_angstrom": [[2.969, -9.877, 5.693], [3.86, -6.47, 5.693], [9.04, -13.284, 5.693], [4.751, -3.063, 5.693], [9.93, -9.877, 5.693], [10.821, -6.47, 5.693], [-1.626, -8.675, 5.5], [-0.735, -5.268, 5.5], [4.444, -12.082, 5.5], [0.155, -1.861, 5.5], [5.335, -8.675, 5.5], [6.226, -5.268, 5.5], [1.476, -7.667, 5.622], [2.367, -4.26, 5.622], [7.546, -11.074, 5.622], [0.585, -11.074, 5.622], [8.437, -7.667, 5.622], [6.656, -14.481, 5.622], [-0.475, -7.156, 7.372], [0.416, -3.749, 7.372], [5.595, -10.563, 7.372], [-1.366, -10.563, 7.372], [6.486, -7.156, 7.372], [4.704, -13.97, 7.372], [3.986, -8.322, 7.392], [4.877, -4.915, 7.392], [10.056, -11.729, 7.392], [3.095, -11.729, 7.392], [10.947, -8.322, 7.392], [9.166, -15.136, 7.392], [1.022, -9.368, 7.321], [1.913, -5.961, 7.321], [7.092, -12.774, 7.321], [2.804, -2.554, 7.321], [7.983, -9.368, 7.321], [8.874, -5.961, 7.321], [2.947, -9.87, 9.174], [3.837, -6.463, 9.174], [9.017, -13.277, 9.174], [4.728, -3.056, 9.174], [9.908, -9.87, 9.174], [10.798, -6.463, 9.174], [-1.464, -8.717, 9.174], [-0.573, -5.31, 9.174], [4.607, -12.124, 9.174], [0.318, -1.903, 9.174], [5.497, -8.717, 9.174], [6.388, -5.31, 9.174], [1.472, -7.664, 9.174], [2.362, -4.257, 9.174], [7.542, -11.071, 9.174], [0.581, -11.071, 9.174], [8.432, -7.664, 9.174], [6.651, -14.478, 9.174], [-0.448, -7.163, 10.969], [0.44, -3.756, 10.949], [5.613, -10.564, 10.942], [-1.331, -10.565, 10.959], [6.498, -7.169, 10.944], [4.728, -13.968, 10.934], [3.955, -8.322, 10.966], [4.849, -4.909, 10.952], [10.038, -11.734, 10.945], [3.066, -11.717, 10.961], [10.927, -8.315, 10.927], [9.153, -15.125, 10.942], [1.053, -9.382, 10.982], [1.935, -5.969, 10.967], [7.114, -12.776, 10.949], [2.826, -2.557, 10.973], [7.992, -9.362, 10.935], [8.874, -5.959, 10.94], [2.967, -9.891, 12.802], [3.858, -6.462, 12.752], [9.037, -13.296, 12.732], [4.752, -3.079, 12.74], [9.91, -9.874, 12.675], [10.79, -6.467, 12.671], [-1.519, -8.7, 12.76], [-0.613, -5.292, 12.758], [4.593, -12.107, 12.719], [0.288, -1.888, 12.711], [5.454, -8.719, 12.751], [6.386, -5.295, 12.703], [1.458, -7.654, 12.837], [2.36, -4.256, 12.789], [7.532, -11.056, 12.734], [0.602, -11.09, 12.84], [8.442, -7.668, 12.774], [6.671, -14.484, 12.754], [-0.538, -7.116, 14.481], [0.364, -3.694, 14.441], [5.614, -10.588, 14.477], [-1.363, -10.562, 14.417], [6.491, -7.147, 14.392], [4.782, -13.936, 14.381], [4.025, -8.259, 14.665], [5.057, -4.896, 14.629], [10.017, -11.653, 14.592], [3.14, -11.868, 14.608], [10.928, -8.265, 14.479], [9.129, -15.329, 14.642], [1.065, -9.359, 14.553], [1.932, -5.956, 14.531], [7.19, -12.739, 14.454], [2.732, -2.615, 14.6], [7.979, -9.389, 14.488], [8.865, -5.945, 14.522], [6.546, -13.309, 16.771], [2.686, -18.143, 16.786], [1.297, -12.635, 16.82], [9.298, -24.228, 17.092], [8.021, -18.694, 16.89], [3.988, -12.786, 16.845], [-0.12, -17.582, 16.78], [10.717, -18.929, 16.761], [9.307, -13.475, 16.434], [5.377, -18.211, 16.707], [3.077, -20.854, 17.156], [1.753, -15.521, 17.02], [0.374, -9.997, 16.856], [8.527, -21.611, 16.807], [7.244, -16.049, 16.882], [4.508, -15.57, 16.825], [3.099, -10.077, 16.637], [-0.884, -14.913, 16.938], [9.934, -16.148, 17.059], [5.78, -21.009, 16.849], [5.73, -16.708, 19.201], [4.3, -11.262, 19.269], [0.311, -16.013, 19.291], [11.111, -17.379, 19.314], [7.075, -22.158, 19.179], [3.044, -16.415, 19.236], [1.64, -11.009, 19.157], [9.761, -22.56, 19.267], [8.418, -17.075, 19.268], [7.04, -11.642, 19.248], [5.102, -13.962, 19.251], [1.087, -18.732, 19.137], [-0.265, -13.219, 19.183], [10.502, -14.605, 19.328], [6.468, -19.41, 19.218], [3.78, -19.106, 19.262], [2.401, -13.707, 19.218], [1.054, -8.264, 19.237], [9.162, -19.806, 19.205], [7.811, -14.323, 19.154], [3.532, -14.726, 21.602], [2.173, -9.275, 21.602], [10.282, -20.858, 21.602], [8.922, -15.407, 21.602], [4.891, -20.177, 21.602], [6.227, -15.066, 21.602], [2.196, -19.836, 21.602], [0.836, -14.385, 21.602], [11.618, -15.748, 21.602], [7.586, -20.517, 21.602], [4.211, -17.451, 21.602], [2.852, -12.0, 21.602], [-1.179, -16.77, 21.602], [9.602, -18.133, 21.602], [8.243, -12.682, 21.602], [5.548, -12.341, 21.602], [1.516, -17.11, 21.602], [0.157, -11.66, 21.602], [8.266, -23.243, 21.602], [6.907, -17.792, 21.602], [6.672, -13.363, 23.957], [2.641, -18.133, 23.957], [1.282, -12.682, 23.957], [9.391, -24.265, 23.957], [8.032, -18.814, 23.957], [3.977, -13.022, 23.957], [-0.054, -17.792, 23.957], [10.727, -19.155, 23.957], [9.368, -13.704, 23.957], [5.336, -18.473, 23.957], [3.321, -20.858, 23.957], [1.962, -15.407, 23.957], [0.602, -9.956, 23.957], [8.711, -21.54, 23.957], [7.352, -16.088, 23.957], [4.657, -15.748, 23.957], [3.298, -10.297, 23.957], [-0.734, -15.066, 23.957], [10.047, -16.429, 23.957], [6.016, -21.199, 23.957]]}, "run_times": ["search of a film's placings with PET-MAD (188 atoms): 189 s on 16 vCPUs (AMD EPYC).", "r²SCAN+rVV10 relaxation of a slab, 5 runs (80 to 188 atoms): 45 to 363 s each on 16 vCPUs (AMD EPYC, Intel Xeon)."]}